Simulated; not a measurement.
{"formula": "C5H9O4PS", "space_group": "Pna2_1", "property": "spin–orbit splittings at the band edges", "method": {"name": "r²SCAN with spin–orbit coupling", "program": "dft", "known_error": "In our tests on 11 semiconductors with no atom heavier than tellurium, r²SCAN's split-off energies were typically 5% under the measured ones (in Carrier and Wei, arXiv:cond-mat/0403409), while its gaps are usually too narrow, and its spin splittings have had only one test against measurement (Sakano et al., arXiv:1205.3005)."}, "notes": ["The bands, and so the gap, were made self-consistent with spin–orbit coupling, with no atom moved.", "Coordinates of k are in the reciprocal axes of the conventional cell.", "The remaining notes are on the crystal's structure and ground state.", "In a crystal of molecules, the gap in r²SCAN+rVV10 was typically 35 to 45% narrower than by G₀W₀ in our tests."], "values": {"r²SCAN_gap_without_the_coupling_eV": 5.91, "r²SCAN_gap_with_the_coupling_eV": 5.91, "valence_top_at": "Γ", "conduction_bottom_at": "near k = (0, 0, 0.25)", "valence_spin_splitting_meV": 0, "valence_spin_splitting_coefficient_α_eV_Å": "under 0.05", "conduction_spin_splitting_meV": 0}, "structure": {"cell": {"a": 11.239, "b": 9.426, "c": 7.029}, "sites": [["C", "4a", 0.0694, 0.1514, 0], ["C", "4a", 0.1139, 0.1807, 0.343], ["C", "4a", 0.1659, 0.1328, 0.1529], ["C", "4a", 0.2023, 0.9769, 0.1645], ["C", "4a", 0.2237, 0.7224, 0.6123], ["H", "4a", -0.0125, 0.1042, 0.056], ["H", "4a", 0.0383, 0.1154, 0.3849], ["H", "4a", 0.0531, 0.2645, 0.976], ["H", "4a", 0.0875, 0.2918, 0.3384], ["H", "4a", 0.1254, 0.9084, 0.1895], ["H", "4a", 0.1412, 0.1394, 0.7434], ["H", "4a", 0.1838, 0.6963, 0.475], ["H", "4a", 0.249, 0.9436, 0.0363], ["H", "4a", 0.244, 0.8352, 0.62], ["P", "4a", 0.1739, 0.5971, 0.927], ["O", "4a", 0.0964, 0.0791, 0.8288], ["O", "4a", 0.1318, 0.6951, 0.7568], ["O", "4a", 0.2044, 0.169, 0.4939], ["O", "4a", 0.2159, 0.455, 0.8251], ["S", "4a", 0.0622, 0.5715, 0.1281]], "relaxed_in": "r²SCAN+rVV10", "starting_structure": "a measured one from the Crystallography Open Database"}, "ground_state": {"method": "r²SCAN+rVV10", "program": "dft", "energy_above_hull_meV_per_atom": 205, "magnetic_order": "none"}, "notes_on_the_results": {"notes": ["Without the coupling, neither edge is a threefold level that lies clear of the other bands, so no split-off energy is given.", "Spins at the valence edge: the band's two branches lie within 1 meV of each other. Near Γ they have no splitting that is linear in k, or one with a coefficient under 0.05 eV Å. The fit gives about 0.011, which is too small to be resolved here.", "Spins at the conduction edge: the band's two branches lie within 1 meV of each other. The edge is a valley away from the k-points at which time reversal makes them meet, so it has no linear coefficient.", "The remaining notes are on the crystal's structure and ground state.", "Its volume ends 7% smaller than in the measured structure from which it began. The calculation leaves out thermal and zero-point expansion."]}, "run_times": {"this_property": ["r²SCAN single point, 2 runs (80 atoms): 19 s (18 k-points) and 20 s (48 k-points) on 16 vCPUs.", "r²SCAN single point with band energies, 2 runs (80 atoms, 18 k-points): 35 s (bands at 23 k-points) and 49 s (bands at 41 k-points) on 16 vCPUs (AMD EPYC).", "r²SCAN+SOC single point with band energies (80 atoms, 18 k-points, with a search for the band edges over many further k-points): 3.2 min on 16 vCPUs (AMD EPYC).", "Together these used 84 vCPU-minutes."]}}